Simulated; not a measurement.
{"formula": "AuGa2", "space_group": "Fm-3m", "property": "the elastic constants, and the bulk, shear and Young's moduli", "method": {"name": "small strains, starting from the crystal as relaxed in LAK", "program": "VASP 6.6.1", "run_in": "LAK", "as_run": ["VASP strained the relaxed crystal, in LAK."], "in_general": "The cell is strained slightly along each independent direction, its atoms are relaxed, and the elastic constants are read from the stresses, in the ground state's own method and magnetic order. The moduli are Hill's means for a dense polycrystal at 0 K. They say how a perfect crystal gives at first, and nothing of when it yields or breaks. Our DFT code, VASP or ABINIT gives the forces and stresses, and our own scripts fit the constants to them. Outside our DFT code they also relax the atoms, and they correct VASP's stress for its cutoff."}, "notes": ["VASP strained the relaxed crystal, in LAK."], "structure": {"cell": {"a": 6.216}, "sites": [["Au", "4a", 0, 0, 0], ["Ga", "8c", 0.25, 0.25, 0.25]], "relaxed_in": "LAK", "starting_structure": "a measured one from the Crystallography Open Database"}, "values": {"bulk_modulus_in_GPa": 62, "shear_modulus_in_GPa": 18, "Young's_modulus_in_GPa": 49}, "notes_on_the_results": {"notes": ["Elastic constants in GPa (atoms relaxed under strains of about 2%): C₁₁ = 74.4, C₁₂ = 56.2, C₄₄ = 28.3.", "A polycrystal, by Hill's mean: bulk modulus 62.3 GPa, shear modulus 18.0 GPa, Young's modulus 49.2 GPa, Poisson's ratio 0.37."]}, "run_times": {"this_calculation": ["The learned potential PET-OMat, finite-difference Hessian to precondition DFT's relaxation, 2 runs (3 atoms): 11 to 12 s each on 4 vCPUs (AMD EPYC).", "VASP, LAK relaxation in a fixed cell for the elastic constants, 2 runs (3 atoms, 17×17×17 k-mesh): 15 min (4 steps) and 29 min (7 steps) on 16 vCPUs (AMD EPYC).", "Together these used 12 vCPU-hours."]}}